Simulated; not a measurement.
{"formula": "Cs2Sn(IO3)6", "space_group": "R-3", "property": "effective masses", "method": {"name": "r²SCAN without spin–orbit coupling or phonons, as the bare bands' conductivity masses, averaged over each edge's carriers at 300 K", "program": "The DFT code and BoltzTraP2 26.3.1", "known_error": "We have no test on bands as narrow as its holes', whose masses depend strongly on the functional, and whose real carriers often hop as small polarons, while in our tests the electrons' masses of 12 semiconductors were 8% off HSE06's."}, "notes": ["A carrier's mass is the harmonic mean over directions.", "The distance to the next band is the least at one k-point, among the states within 0.1 eV of the edge.", "Spin–orbit coupling on its heavy atoms can change the masses markedly.", "Coordinates of k are in the reciprocal axes of the conventional cell.", "The remaining notes are on the crystal's structure and ground state.", "The gap in r²SCAN is typically 20 to 30% too narrow, by our tests."], "values": {"electron_mass_mₑ": 1.4, "electron_masses_by_direction_mₑ": {"in the ab plane": 1.2, "along c": 2.3}, "electron_density_of_states_mass_mₑ": 1.3, "effective_density_of_conduction_states_at_300_K_per_cm3": 3.7e+19, "conduction_bottom_at": "zone-boundary point k = (0, 1, 0.5)", "distance_to_the_next_conduction_band_eV": 0.19, "hole_mass_mₑ": 9.3, "hole_masses_by_direction_mₑ": {"in the ab plane": 8.6, "along c": 11}, "hole_density_of_states_mass_mₑ": 13, "effective_density_of_valence_states_at_300_K_per_cm3": 1.1e+21, "valence_top_at": "near k = (0.2, 0.2, 0)", "distance_to_the_next_valence_band_eV": 0.01}, "structure": {"cell": {"a": 11.768, "c": 11.804}, "sites": [["Cs", "6c", 0, 0, 0.3385], ["Sn", "3a", 0, 0, 0], ["I", "18f", 0.0227, 0.4065, 0.7766], ["O", "18f", 0.0348, 0.5738, 0.3598], ["O", "18f", 0.0557, 0.1544, 0.1094], ["O", "18f", 0.0594, 0.5375, 0.13]], "relaxed_in": "r²SCAN", "starting_structure": "a calculated one from the Materials Cloud three-dimensional crystals database, as copied in the data set Massive Atomic Diversity"}, "ground_state": {"method": "r²SCAN", "program": "dft", "energy_above_hull_meV_per_atom": 0, "magnetic_order": "none"}, "run_times": {"this_property": ["r²SCAN single point with band energies, 5 runs (27 atoms, 3×3×3 k-mesh): from 9 s (bands at 26 k-points) to 61 s (bands at 320 k-points) on 16 vCPUs (AMD EPYC), summing to 3.2 min.", "r²SCAN single point with band energies (27 atoms, 3×3×3 k-mesh, bands at 1 k-point): 16 s on 4 vCPUs (AMD EPYC).", "BoltzTraP2, band interpolation and Boltzmann transport (27 atoms, 10 bands, 395 irreducible k-points): 4 s on 4 vCPUs (Intel Xeon).", "Together these used 52 vCPU-minutes."]}}